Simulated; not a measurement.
{"formula": "NbPt2Zn", "space_group": "P4/mmm", "property": "orbital make-up of the electronic states", "method": {"name": "r²SCAN, with Löwdin's projections of the states", "program": "our DFT code", "known_error": "In our tests on 61 crystals, our DFT code and VASP agreed within 0.05 eV on a centre and 1 point on a share nine times in ten, but another choice of orbitals often changes a share by 10 to 60% of itself, and typically moves a centre by 0.1 eV, or by 0.3 for an early metal's d and 0.7 for a metal's p."}, "notes": ["Our DFT code projects the states on free atoms' orbitals, made orthogonal by Löwdin's method, and our own script averages over energy, so counts and shares are approximate.", "A shell's centre is the mean energy of the middle 80% of its filled states, over all its element's atoms, and its marks are the means around their 10% and 90% points. Its count includes its share of the bonds, so a formally empty shell has one too.", "In our tests against measurement (in arXiv:1505.05245 and arXiv:2007.11150), r²SCAN put the d states of Zn and Cd 1.6 to 3.2 eV too high.", "Energies are from the Fermi level, and states are counted down to −12 eV, or −17 for Nb 4d and Zn 3d. A shell may have gaps between its marks, so its centre is a mean and needn't be a level. Weight in a distant band can pull a mark far out, and the centre too.", "Densities of states are of both spins, and are converged to about 5%, except beside narrow peaks and in dips. Those at the Fermi level are averaged over about 0.1 eV, so beside a steep edge they take in its tail.", "The rest of the states lies in shells that aren't named, such as most elements' outer s, or in no orbital, as between the atoms. Most metals' empty p shells aren't projected on, so their neighbours' counts and shares take in part of that weight.", "These states are calculated without spin–orbit coupling, which would split Pt 5d."], "values": {"filled_shells": {"Nb 4d": {"electrons_per_atom": 4.2, "centre_eV": -2.81, "lower_mark_eV": -5.7, "upper_mark_eV": -0.5}, "Pt 5d": {"electrons_per_atom": 9.0, "centre_eV": -4.02, "lower_mark_eV": -6.2, "upper_mark_eV": -2.0}, "Zn 3d": {"electrons_per_atom": 10.0, "centre_eV": -7.65, "lower_mark_eV": -8.1, "upper_mark_eV": -6.4}}, "states_at_the_fermi_level_per_eV_per_atom": 0.32, "mean_states_per_eV_per_atom_in_ranges_from_the_fermi_level": {"−1.5 to 0 eV": 0.52, "−0.3 to 0 eV": 0.33, "0 to 0.3 eV": 0.4, "0 to 1.5 eV": 0.53}, "shares_at_the_fermi_level_percent": {"Nb 4d": 55, "Pt 5d": 30, "the rest": 14}, "states_at_the_fermi_level_per_eV_per_atom_of_its_element": {"Nb 4d": 0.71, "Pt 5d": 0.2, "Zn 3d": 0.006}}, "structure": {"cell": {"a": 2.842, "c": 7.508}, "sites": [["Nb", "1a", 0, 0, 0], ["Pt", "2h", 0.5, 0.5, 0.263], ["Zn", "1b", 0, 0, 0.5]], "relaxed_in": "r²SCAN", "starting_structure": "a calculated one from the Open Quantum Materials Database"}, "ground_state": {"method": "r²SCAN", "program": "our DFT code", "energy_above_hull_meV_per_atom": 0, "magnetic_order": "none"}, "repeats": [{"of": "the analysis of the shells", "report": ["Our own script projected VASP's r²SCAN states of our DFT code's structure on free atoms' orbitals, made orthogonal by Löwdin's method, so counts and shares are approximate.", "Filled states per atom, of the shells that this analysis covers, with their centre, and in brackets their mean energies around the 10% and the 90% mark: Nb 4d, 4.2 electrons at −2.81 eV (−5.69 to −0.53); Pt 5d, 9.0 electrons at −4.01 eV (−6.14 to −2.04); Zn 3d, 10.0 electrons at −7.65 eV (−8.08 to −6.41).", "Energies are from the Fermi level, and states are counted down to −12 eV, or −17 for Nb 4d and Zn 3d. A shell may have gaps between its marks, and a little weight in a distant band can pull either one far out."]}, {"of": "the analysis of the Fermi level", "report": ["Our own script projected VASP's r²SCAN states of our DFT code's structure on free atoms' orbitals, made orthogonal by Löwdin's method, so counts and shares are approximate.", "States at the Fermi level, per eV and per atom of each element: Nb 4d 0.720, Pt 5d 0.199 and Zn 3d 0.005. So the states there are 55% Nb 4d, 30% Pt 5d and 14% in other orbitals.", "All the states, of both spins, per eV and atom: 0.328 at the Fermi level. Below it they average 0.334 over 0.3 eV and 0.520 over 1.5 eV, and above it 0.397 and 0.534.", "Within 1.5 eV of the Fermi level, and averaged over about 0.1 eV, that density is highest (0.77) at −1.25 eV. It is lowest (0.32) at −0.05 eV."]}], "notes_on_the_results": {"notes": ["Within 1.5 eV of the Fermi level the density of states, per eV and atom and averaged over about 0.1 eV, is highest (0.77) at −1.25 eV. Within 1.5 eV of the Fermi level it is lowest (0.32) at −0.05 eV."]}, "run_times": {"this_property": ["Our DFT code, r²SCAN single point with density of states (4 atoms, 720 k-points, 4,761-point k-mesh for the density of states): 20 s on 4 vCPUs (AMD EPYC)."]}}